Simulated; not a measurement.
{"formula": "YSc3Zn4", "space_group": "P4/mmm", "property": "optical response and colour of a metal", "method": {"name": "r²SCAN", "program": "dft", "known_error": "In our tests on 21 metals, its reflectance near 633 nm missed the measured one by 4 percentage points in the median, but by 19 to 28 in copper, TiN and AuAl₂, and in an earlier test by 38 in VN."}, "notes": ["The spectrum is that of independent particles, without local fields or spin–orbit coupling. The free electrons' damping isn't calculated, but taken as 0.1 eV. The transitions between bands are smeared by 0.1 eV, and their lifetimes, which would smooth peaks and dips, are left out.", "A reflectance is a flat surface's at normal incidence, and the colour is that of its mirror reflection in daylight. They and ε are means over polarisations. The film is free-standing and has that mean ε, and the sunlight is AM1.5G. The sphere is far smaller than the wavelength, and a value for a range is a mean over photon energy.", "The lowest plasmon is taken as the first energy at which ε₁ rises through zero with an ε₂ under 2, or under 5 if that zero is sharp. The strongest peak of energy loss can lie far higher. Over 8 eV ε₁ often grazes zero, so the plasmon can be many eV wide, and another zero could have counted. Its energy hasn't been tested against measurement."], "values": {"unscreened_plasma_energy_of_free_electrons_eV": 3.97, "least_unscreened_plasma_energy_over_polarisations_eV": 3.45, "polarisation_of_plasmon_and_onset": "across c", "lowest_plasmon_eV": 13.17, "interband_onset_eV": null, "reflectance_percent": {"450 nm": 47, "550 nm": 48, "633 nm": 51, "650 nm": 51}, "permittivity_at_633_nm": {"ε1": 0.88, "ε2": 18}, "interband_ε2": {"0.5 eV": 24, "0.75 eV": 6.6, "1 eV": 8.5, "1.25 eV": 20, "1.5 eV": 20, "2 eV": 17, "3 eV": 12, "5 eV": 6.1}, "colour_CIELAB": {"L*": 75, "a*": 2, "b*": 2, "C*": 3}, "sunlight_absorbed_by_an_opaque_piece_percent": 48, "daylight_through_a_10_nm_film_percent": 29, "width_of_hyperbolic_range_eV": 0.0, "absorption_of_a_small_sphere_in_water_um2_per_um3": {"400 to 700 nm": 17, "700 to 1350 nm": 6.5}, "mean_interband_ε2_from_800_to_2500_nm": 14}, "structure": {"cell": {"a": 4.794, "c": 6.795}, "sites": [["Y", "1a", 0, 0, 0], ["Sc", "1b", 0, 0, 0.5], ["Sc", "1c", 0.5, 0.5, 0], ["Sc", "1d", 0.5, 0.5, 0.5], ["Zn", "4i", 0, 0.5, 0.2669]], "relaxed_in": "r²SCAN", "starting_structure": "a calculated one from the Alexandria database"}, "ground_state": {"method": "r²SCAN", "program": "dft", "energy_above_hull_meV_per_atom": 14, "magnetic_order": "none"}, "notes_on_the_results": {"notes": ["The free electrons' plasma energy is 3.97 eV (4.2 across c and 3.4 along c). The plasmon is given for light polarised across c, where the crystal conducts best. That polarisation's ε₁ first rises through zero at 0.94 eV, but with an ε₂ of 7.3 that is too damped to count as a plasmon. The lowest zero that is sharp, or has little loss, is the plasmon at 13.17 eV. By axis, the lowest plasmons are: none under 8 eV (a zero at 0.94 eV is too damped) across c and 4.88 eV (a zero at 0.96 eV is too damped) along c.", "Up to 8 eV, the mean ε₂ of the transitions between bands has local peaks of 20 at 1.4 eV and 7.9 at 6.0 eV. For light polarised across c, the ε₂ of the transitions between bands is already over 1 at 0.3 eV, the lowest energy that is looked at, so no onset is given. A clear window, in which it stays under 1 just above the plasmon, is looked for only where the plasmon lies under 5 eV.", "Between 0.5 and 5 eV, a small sphere of it in water absorbs with its most prominent peak at 4.76 eV, where its cross-section for each volume is 86 μm² per μm³ and ε is −1.7 + 4.6i for the polarisation that absorbs most. The sphere's plasmon needs ε₁ near −3.5 and a small ε₂.", "From 3.16 eV to 3.51 eV, ε₁ is negative for one polarisation and positive for another, and that is the widest of several such stretches. But to count as hyperbolic it has to be larger in size than ε₂ in both, and no such range is 0.05 eV wide. Within that stretch it comes nearest at 3.24 eV, where ε is 0.35 + 11i across c and −1.4 + 11i along c."]}, "run_times": {"this_property": ["r²SCAN single point with independent-particle optics (8 atoms, 392 k-points, 196-point k-mesh for the optics, 114 bands, k·p interpolation between the k-points): 40 s on 4 vCPUs (AMD EPYC)."]}}